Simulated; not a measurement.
{"formula": "CsB3H8", "space_group": "Cmcm", "property": "Seebeck coefficient against doping and temperature", "of": {"carriers": "holes"}, "method": {"name": "Boltzmann equation at a constant relaxation time, on r²SCAN's bands with spin–orbit coupling", "program": "The DFT code and BoltzTraP2 26.3.1", "known_error": "In our only tests with gaps over 1 eV in r²SCAN, on three oxides and TiCoSb, whose gaps reach 2.2 eV, it fell short of all 14 measured coefficients, typically by a third. Our checks add no k-points between the lines that a note describes, so a value can occasionally be off by several times what they show, above all where many bands cross near an edge, as in a supercell."}, "notes": ["Each mass is that of one parabolic band with as many holes and the same conductivity or Seebeck coefficient.", "While one sign of carrier conducts, the coefficient depends on how the relaxation time changes with energy, and not on its length. The second set of values has scattering in proportion to the density of states, which in doped crystals missed measurements by more, nearly always falling short, and sometimes had the wrong sign.", "Doping only moves the Fermi level in the static crystal's bands, which is crude at 10²¹ per cm³. Phonon drag and polarons are left out, and whether the crystal can be so doped or so heated isn't calculated.", "The remaining notes are on the crystal's structure and ground state.", "The crystal's relaxation began in space group Ama2 with 24 atoms in the primitive cell, and ended within 0.03 Å of the higher symmetry of space group Cmcm.", "The gap in r²SCAN is typically 20 to 30% too narrow, by our tests."], "caution": "Some of these results are doubtful; see the notes after them.", "values": {"net_doping_per_cm3": [1e+18, 1e+19, 1e+20, 1e+21], "seebeck_coefficient_microvolt_per_K": {"300 K": [782, 584, 386, 188], "600 K": [828, 629, 431, 231], "900 K": [852, 653, 455, 255]}, "seebeck_coefficient_with_scattering_by_density_of_states_microvolt_per_K": {"300 K": [760, 561, 364, 172], "600 K": [830, 632, 433, 237], "900 K": [867, 668, 470, 272]}, "seebeck_coefficient_by_axis_microvolt_per_K": {"a": {"300 K": [786, 588, 389, 191], "600 K": [829, 631, 432, 232], "900 K": [857, 659, 460, 261]}, "b": {"300 K": [null, null, null, null], "600 K": [null, null, null, null], "900 K": [null, null, null, null]}, "c": {"300 K": [782, 584, 385, 188], "600 K": [826, 628, 429, 229], "900 K": [847, 649, 450, 250]}}, "conductivity_over_relaxation_time_1e18_per_ohm_m_s": {"300 K": [0.0083, 0.083, 0.83, 7.8], "600 K": [0.0061, 0.061, 0.61, 5.8], "900 K": [0.0049, 0.049, 0.48, 4.7]}, "conductivity_over_relaxation_time_by_axis_1e18_per_ohm_m_s": {"a": {"300 K": [0.0071, 0.071, 0.71, 6.8], "600 K": [0.0053, 0.053, 0.53, 5.0], "900 K": [0.0043, 0.043, 0.43, 4.1]}, "b": {"300 K": [null, null, null, null], "600 K": [null, null, null, null], "900 K": [null, null, null, null]}, "c": {"300 K": [0.017, 0.17, 1.7, 16], "600 K": [0.012, 0.12, 1.2, 12], "900 K": [0.0098, 0.098, 0.98, 9.4]}}, "fermi_level_below_the_valence_band_top_eV": {"300 K": [-0.18, -0.12, -0.06, 0.01], "600 K": [-0.41, -0.29, -0.17, -0.04], "900 K": [-0.65, -0.47, -0.29, -0.11]}, "conductivity_mass_in_electron_masses": {"300 K": [3.4, 3.4, 3.4, 3.6], "600 K": [4.6, 4.6, 4.6, 4.9], "900 K": [5.8, 5.8, 5.8, 6.1]}, "seebeck_mass_in_electron_masses": {"300 K": [9.4, 9.4, 9.3, 8.7], "600 K": [6.6, 6.6, 6.6, 6.2], "900 K": [5.3, 5.3, 5.3, 5.1]}, "highest_power_factor_over_relaxation_time_1e10_W_per_m_K2_s": {"300 K": 28, "600 K": 31, "900 K": 30}, "doping_at_that_power_factor_per_cm3": {"300 K": 1e+21, "600 K": 1e+21, "900 K": 1e+21}, "seebeck_coefficient_at_that_power_factor_microvolt_per_K": {"300 K": 188, "600 K": 231, "900 K": 255}, "gap_of_these_bands_eV": 6.38}, "structure": {"cell": {"a": 7.37, "b": 8.6, "c": 8.83}, "sites": [["Cs", "4c", 0, 0.1777, 0.25], ["B", "4c", 0, 0.6008, 0.25], ["B", "8f", 0, 0.2217, 0.6479], ["H", "8f", 0, 0.3552, 0.5888], ["H", "8g", 0.1366, 0.5244, 0.25], ["H", "16h", 0.1385, 0.1639, 0.6013]], "relaxed_in": "r²SCAN", "starting_structure": "a measured one from the Crystallography Open Database"}, "ground_state": {"method": "r²SCAN", "program": "dft", "energy_above_hull_meV_per_atom": 41, "magnetic_order": "none"}, "notes_on_the_results": {"notes": ["The bands have a gap of 6.38 eV, against a gap of 6.38 eV without spin–orbit coupling.", "Within 0.3 eV of their top, the valence bands have maxima at the zone-boundary point k = (0.5, 0.5, 0.5) (2 valleys, shared by 2 bands), at the zone-boundary point k = (0, 1, 0) (one valley, 0.01 eV lower) and at a point near k = (0.01, 0.99, 0.37) (2 valleys, 0.18 eV lower). Here k is in the reciprocal axes of the conventional cell. Valleys with a barrier of under 15 meV between them count as one. Where two bands cross, the interpolation can make the crossing look like a valley.", "The sums count the calculated bands' states within 1.2 eV of the band edges, with BoltzTraP2's limit on the Fermi function's argument (fd._FD_XMAX) set to 60. For the second set, our script finds the mean squared velocity at each energy in bins of 0.005 meV, on up to eight randomly shifted k-meshes.", "BoltzTraP2 interpolated the bands from 720 k-points that symmetry leaves distinct, and misses further points near the edges by about 1 meV. The crystal's lattice planes lie up to 8.8 Å apart, so each k-point near a band edge was put on a line of 12 across the zone, at right angles to those planes. As a check, the sums were repeated with lines of half as many, and with a Fourier series that is smoother from one line to the next, each time with other random shifts. That changes the given tables of Seebeck coefficients and conductivities by 4% or less, with a coefficient's size taken as at least 86 μV/K and at most 500. Any that it changes by over 5%, or doesn't give, is null, as is an axis's coefficient wherever its conductivity is. So is any mass or power factor that rests on one, or itself changes by over 10%, or whose best doping isn't settled.", "The values without an axis are for grains of all orientations side by side. It can conduct under 5% as well along b as it does at best, so the coefficient there is of little use.", "The highest power factor is sought among the dopings of 10¹⁷ to 10²¹ per cm³ that give the coefficient the carriers' own sign, and leave the Fermi level within 0.5 eV of the gap. At 300, 600 and 900 K it is still rising at one of those limits."]}, "run_times": {"this_property": ["r²SCAN+SOC single point with band energies, 3 runs (24 atoms, 32 k-points): from 15 s (bands at 32 k-points) to 23 s (bands at 171 k-points) on 16 vCPUs (AMD EPYC), summing to 55 s.", "r²SCAN+SOC single point with band energies, 2 runs (24 atoms, 32 k-points): 1.7 min (bands at 240 k-points) and 1.8 min (bands at 241 k-points) on 16 vCPUs (Intel Xeon).", "BoltzTraP2, band interpolation and Boltzmann transport, 3 runs (24 atoms, 11 bands): from 19 s (720 irreducible k-points) to 23 s (502 irreducible k-points) on 4 vCPUs (AMD EPYC), summing to 63 s.", "BoltzTraP2, band interpolation and search for valleys (24 atoms, 11 bands, 245 irreducible k-points): 2 s on 4 vCPUs (Intel Xeon).", "Together these used 75 vCPU-minutes."]}}